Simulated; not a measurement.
{"formula": "Bi2Si2O7", "space_group": "C2/m", "property": "point defect", "of": {"defect": "interstitial H"}, "method": {"name": "HSE06 supercell at one k-point, with the atoms held where r²SCAN left them after a search in PBEsol, and corrected for its size", "program": "VASP 6.6.1, with our DFT code for the band gap and the permittivities, and pydefect 0.10.1 for the correction", "known_error": "Hydrogen's levels were 0.09 eV from measured ones on average in eight semiconductors, though in wide gaps it came out deep where a shallow state is also seen."}, "notes": ["Charges from +1 to −1 were calculated, in a supercell of 88 atoms whose images lie 10.8 Å apart. There, at one mean-value k-point, away from Γ, VASP relaxed eleven defect structures with PBEsol, and then, with r²SCAN, the best at each charge that the defect held. A relaxation stops, often at its first step in the second functional, once it is predicted to gain under 4 meV more in the first or 8 meV in the second, and that gain is counted. One that runs out of steps may have up to 50 meV left. The size correction (after Kumagai and Oba) uses a static permittivity of 11 to 26 by axis.", "Only its likeliest places were calculated, so a lower one may have been missed. Only the nearest neighbours are listed, so longer bonds may be left out.", "In such a compound of Bi, HSE06's gap may be too wide as well as too narrow, and the levels' depths err with it.", "The remaining notes are on the crystal's structure and ground state.", "With spin–orbit coupling a gap in r²SCAN is usually too narrow, so it needn't be nearer the real one than the gap without."], "caution": "Some of these results are doubtful; see the notes after them.", "values": {"host_band_gap_eV": 3.48, "stable_charges": null, "transition_levels": [{"charges": "+1/-1", "above_valence_band_eV": null, "below_conduction_band_eV": null}]}, "structure": {"cell": {"a": 7.093, "b": 9.271, "c": 4.714, "beta": 99.98}, "sites": [["Bi", "4g", 0, 0.306, 0], ["Si", "4i", 0.2185, 0, 0.4285], ["O", "2c", 0, 0, 0.5], ["O", "4i", 0.3692, 0, 0.7355], ["O", "8j", 0.2503, 0.1455, 0.251]], "relaxed_in": "r²SCAN", "starting_structure": "a calculated one, made by putting other elements into a structure from the Materials Project or the Crystallography Open Database and relaxing it with the learned potential PET-OMat"}, "ground_state": {"method": "r²SCAN", "program": "our DFT code", "energy_above_hull_meV_per_atom": 53, "magnetic_order": "none"}, "notes_on_the_results": {"notes": ["VASP then ran HSE06 on four of the defect's structures and on the perfect cell, with the atoms held. Those are the states that were stable in r²SCAN or might become so, and the hybrid hasn't tested any other charge. The valence-band top is the perfect cell's highest level, moved by r²SCAN's step from its k-point to the true top, and the gap of 3.5 eV is HSE06's by our DFT code. These values leave out spin–orbit coupling, which narrows the ground state's gap by 0.46 eV.", "As the Fermi level rises through the gap, the defect's charge seems to go from +1 to −1. (+1/−1) isn't settled: at a charge of 0, the study in r²SCAN, with self-interaction taken out, traps its electron, and the hybrid binds it less than that study does, and by under 0.6 eV if at all, on a structure from that study. Whatever that state's energy, the charges +1 and −1 cross 2.73 eV above the valence-band top and 0.75 eV below the conduction-band bottom, so the donor level is at least that deep. The charge of −1 may not be stable at all, since the state at a charge of 0 may lie lower.", "Counting from the valence-band top, the study from r²SCAN's energies, in the same gap, has (+1/−1) at 2.62 eV.", "At a charge of +1, it has 2 O at 1.11 to 1.34 Å. At a charge of −1, it has 2 Bi at 2.02 Å.", "These further numbers aren't settled. A state at a charge of 0 isn't counted, since a carrier is bound less than in r²SCAN with its self-interaction taken out. If it is counted, then by HSE06's own states, at +1, 0 and −1, the metastable (+1/0) lies 0.28 eV below the conduction-band bottom.", "The remaining notes are on the crystal's structure and ground state.", "Without spin–orbit coupling, a wide gap in r²SCAN of an oxide of Bi is typically within about 10% of the measured edge of absorption."]}, "run_times": {"this_property": ["Our DFT code, r²SCAN single point (11 atoms, 75 k-points): 6 s on 4 vCPUs (Intel Xeon 6975P-C).", "Our DFT code, HSE06 single point with band energies (11 atoms, 75 k-points, bands at 2 k-points): 27 s on 16 vCPUs (AMD EPYC).", "Our DFT code, r²SCAN single point with band energies (11 atoms, 128 k-points, bands at 4 k-points): 7 s on 4 vCPUs (Intel Xeon 6975P-C).", "Our DFT code, r²SCAN DFPT Γ-point phonons, permittivity and Born charges with their ground state (11 atoms, 96 k-points, further k-points of its own for the field's response): 25 s on 16 vCPUs (AMD EPYC).", "pydefect, finite-size charge corrections, 18 runs: 2 to 3 s each on 4 vCPUs, summing to 47 s.", "Its runs, timed or not, include those on the perfect crystal, and the semilocal search for the defect's structures."]}}